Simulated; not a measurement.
{"formula": "Cs2RbNbTe4", "space_group": "I-42m", "property": "Bader charges", "method": {"name": "r²SCAN+rVV10, with Bader's analysis of the density", "program": "our DFT code", "known_error": "In our tests on over 100 crystals, our DFT code's and VASP's mean charges of an element differed by 0.01 e in the median, and by about 0.3 e at most, in perchlorates, where our DFT code's match a calculation with all the electrons."}, "notes": ["A Bader charge is not an oxidation state: in a salt it's usually smaller, and in an alloy it also counts how the atoms share the space.", "Our own script averages the atoms' charges, and gives any maximum of the density on a bond between two like atoms of a non-metal or metalloid to those atoms.", "The values leave out spin–orbit coupling.", "The remaining notes are on the crystal's structure and ground state.", "The gap in r²SCAN+rVV10 is typically 20 to 30% too narrow, by our tests.", "With spin–orbit coupling a gap in r²SCAN+rVV10 is usually too narrow, so it needn't be nearer the real one than the gap without."], "structure": {"cell": {"a": 9.099, "c": 8.702}, "sites": [["Cs", "4c", 0, 0.5, 0], ["Rb", "2a", 0, 0, 0], ["Nb", "2b", 0, 0, 0.5], ["Te", "8i", 0.1669, 0.1669, 0.3256]], "relaxed_in": "r²SCAN+rVV10", "starting_structure": "a calculated one from the Open Quantum Materials Database"}, "values": {"mean_charges_e": {"Cs": 0.77, "Rb": 0.8, "Nb": 1.39, "Te": -0.93}, "mean_basin_volumes_Å3": {"Cs": 41.1, "Rb": 31.9, "Nb": 18.6, "Te": 56.9}}, "ground_state": {"method": "r²SCAN+rVV10", "program": "our DFT code", "energy_above_hull_meV_per_atom": 55, "magnetic_order": "none"}, "run_times": {"this_property": ["Our DFT code, r²SCAN+rVV10 single point with Bader charges (8 atoms, 5×5×5 k-mesh): 37 s on 4 vCPUs (Intel Xeon)."]}}